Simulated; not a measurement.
{"formula": "BiAuSeS", "space_group": "R3m", "property": "orbital make-up of the electronic states", "method": {"name": "r²SCAN+rVV10, with Löwdin's projections of the states", "program": "our DFT code", "known_error": "In our tests on 61 crystals, our DFT code and VASP agreed within 0.05 eV on a centre and 1 point on a share nine times in ten, but another choice of orbitals often changes a share by 10 to 60% of itself, and typically moves a centre by 0.1 eV, or by 0.3 for an early metal's d and 0.7 for a metal's p."}, "notes": ["Our DFT code projects the states on free atoms' orbitals, made orthogonal by Löwdin's method, and our own script averages over energy, so counts and shares are approximate.", "A shell's centre is the mean energy of the middle 80% of its filled states, over all its element's atoms, and its marks are the means around their 10% and 90% points. Its count includes its share of the bonds, so a formally empty shell has one too.", "The shares of the highest filled and the lowest empty state are means over any states that are degenerate with them. Those within 0.3 eV can differ, since a flatter band nearby can outweigh that state.", "The rest of the states lies in shells that aren't named, such as most elements' outer s, or in no orbital, as between the atoms. Most metals' empty p shells aren't projected on, so their neighbours' counts and shares take in part of that weight.", "These states are calculated without spin–orbit coupling, which would split Au 5d, Bi 6p and Se 4p, and could mix or swap the make-up of the band edges.", "The remaining notes are on the crystal's structure and ground state.", "Without spin–orbit coupling, the gap in r²SCAN+rVV10 of a compound of Pb, Bi or Po can be far wider than the real one, as it is in PbTe and Bi₂Te₃.", "With spin–orbit coupling a gap in r²SCAN+rVV10 is usually too narrow, so it needn't be nearer the real one than the gap without."], "structure": {"cell": {"a": 4.242, "c": 22.924}, "sites": [["Bi", "3a", 0, 0, 0], ["Au", "3a", 0, 0, 0.4933], ["Se", "3a", 0, 0, 0.5974], ["S", "3a", 0, 0, 0.3946]], "relaxed_in": "r²SCAN+rVV10", "starting_structure": "a calculated one from the Alexandria database"}, "values": {"filled_shells": {"Bi 6s": {"electrons_per_atom": 2.0, "centre_eV": -10.19, "lower_mark_eV": -13.8, "upper_mark_eV": -2.8}, "Bi 6p": {"electrons_per_atom": 2.2, "centre_eV": null, "lower_mark_eV": null, "upper_mark_eV": -1.7}, "Au 5d": {"electrons_per_atom": 9.6, "centre_eV": -2.77, "lower_mark_eV": -4.6, "upper_mark_eV": -1.5}, "Se 4p": {"electrons_per_atom": 4.6, "centre_eV": -2.58, "lower_mark_eV": -5.5, "upper_mark_eV": -0.6}, "S 3p": {"electrons_per_atom": 4.7, "centre_eV": -2.96, "lower_mark_eV": -5.9, "upper_mark_eV": -0.6}}, "shares_within_0.3_eV_of_the_valence_band_top_percent": {"S 3p": 36, "Se 4p": 34, "Au 5d": 16, "Bi 6s": 10, "Bi 6p": 1, "the rest": 3}, "shares_within_0.3_eV_of_the_conduction_band_bottom_percent": {"Bi 6p": 75, "Se 4p": 5, "S 3p": 3, "Au 5d": 1, "the rest": 16}, "shares_of_the_highest_filled_state_percent": {"S 3p": 36, "Se 4p": 35, "Au 5d": 16, "Bi 6s": 11, "the rest": 1}, "shares_of_the_lowest_empty_state_percent": {"Bi 6p": 79, "Se 4p": 2, "S 3p": 2, "the rest": 17}}, "ground_state": {"method": "r²SCAN+rVV10", "program": "our DFT code", "energy_above_hull_meV_per_atom": 126, "magnetic_order": "none"}, "notes_on_the_results": {"notes": ["Part of Bi 6p lies far down, among the s bands, which pull its lower mark down to −11.6 eV, and can pull its centre too, which comes out at −4.30 eV, so neither is given as a value.", "Energies are from the valence-band top, and states are counted down to −12 eV, or −17 for Bi 6s, Bi 6p, Se 4p and S 3p. A shell may have gaps between its marks, so its centre is a mean and needn't be a level. Weight in a distant band can pull a mark far out, and the centre too."]}, "run_times": {"this_property": ["Our DFT code, r²SCAN+rVV10 single point with density of states (4 atoms, 8×8×8 k-mesh, 15×15×15 k-mesh for the density of states): 10 s on 16 vCPUs (AMD EPYC)."]}}